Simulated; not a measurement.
{"formula": "Hf2NbSn", "space_group": "P4/mmm", "property": "optical response and colour of a metal", "method": {"name": "r²SCAN", "program": "dft", "known_error": "In our tests on 21 metals, its reflectance near 633 nm missed the measured one by 4 percentage points in the median, but by 19 to 28 in copper, TiN and AuAl₂, and in an earlier test by 38 in VN."}, "notes": ["The spectrum is that of independent particles, without local fields or spin–orbit coupling. The free electrons' damping isn't calculated, but taken as 0.1 eV. The transitions between bands are smeared by 0.1 eV, and their lifetimes, which would smooth peaks and dips, are left out.", "A reflectance is a flat surface's at normal incidence, and the colour is that of its mirror reflection in daylight. They and ε are means over polarisations. The film is free-standing and has that mean ε, and the sunlight is AM1.5G. The sphere is far smaller than the wavelength, and a value for a range is a mean over photon energy. The dip is the lowest clear local minimum from 390 to 750 nm, and its place is only rough.", "The lowest plasmon is taken as the first energy at which ε₁ rises through zero with an ε₂ under 2, or under 5 if that zero is sharp. The strongest peak of energy loss can lie far higher. Over 8 eV ε₁ often grazes zero, so the plasmon can be many eV wide, and another zero could have counted. Its energy hasn't been tested against measurement."], "structure": {"cell": {"a": 3.603, "c": 6.39}, "sites": [["Hf", "2g", 0, 0, 0.2383], ["Nb", "1c", 0.5, 0.5, 0], ["Sn", "1d", 0.5, 0.5, 0.5]], "relaxed_in": "r²SCAN", "starting_structure": "a calculated one from the Open Quantum Materials Database"}, "values": {"unscreened_plasma_energy_of_free_electrons_eV": 3.95, "polarisation_of_plasmon_and_onset": "none, as they are those of the mean ε", "lowest_plasmon_eV": 18.12, "interband_onset_eV": null, "reflectance_percent": {"450 nm": 50, "550 nm": 48, "633 nm": 49, "650 nm": 50}, "permittivity_at_633_nm": {"ε1": 4.9, "ε2": 18}, "dip_in_reflectance": {"wavelength_nm": 520, "reflectance_percent": 47}, "interband_ε2": {"0.5 eV": 38, "0.75 eV": 34, "1 eV": 28, "1.25 eV": 30, "1.5 eV": 27, "2 eV": 18, "3 eV": 18, "5 eV": 9.3}, "colour_CIELAB": {"L*": 75, "a*": 2, "b*": -1, "C*": 3}, "sunlight_absorbed_by_an_opaque_piece_percent": 46, "daylight_through_a_10_nm_film_percent": 24, "width_of_hyperbolic_range_eV": 0.0, "absorption_of_a_small_sphere_in_water_um2_per_um3": {"400 to 700 nm": 12, "700 to 1350 nm": 4.9}, "mean_interband_ε2_from_800_to_2500_nm": 31}, "ground_state": {"method": "r²SCAN", "program": "dft", "energy_above_hull_meV_per_atom": 6, "magnetic_order": "none"}, "notes_on_the_results": {"notes": ["The free electrons' plasma energy is 3.95 eV (4.0 across c and 3.9 along c). The mean ε₁ first rises through zero at 0.82 eV, but with an ε₂ of 35 that is too damped to count as a plasmon. The lowest zero that is sharp, or has little loss, is the plasmon at 18.12 eV.", "The mean ε₂ of the transitions between bands is already over 1 at 0.3 eV, the lowest energy that is looked at, so no onset is given. A clear window, in which it stays under 1 just above the plasmon, is looked for only where the plasmon lies under 5 eV.", "At 633 nm, by axis, ε is 8.2 + 18i across c and −1.7 + 18i along c. Depending on the polarisation, it reflects 47% across c and 54% along c, a contrast of 6 points by the unrounded values.", "The absorption of a small sphere of it in water has no strong, clear peak between 0.5 and 5 eV, but rises to 55 μm² per μm³ by 5 eV. The sphere's plasmon needs ε₁ near −3.5 and a small ε₂.", "From 1.60 eV to 2.05 eV, ε₁ is negative for one polarisation and positive for another, and that is the widest of several such stretches. But to count as hyperbolic it has to be larger in size than ε₂ in both, and no such range is 0.05 eV wide. Within that stretch it comes nearest at 1.84 eV, where ε is 5.9 + 18i across c and −3.4 + 22i along c."]}, "run_times": {"this_property": ["r²SCAN single point with independent-particle optics (4 atoms, 720 k-points, 180-point k-mesh for the optics, 80 bands, k·p interpolation between the k-points): 32 s on 4 vCPUs (AMD EPYC)."]}}